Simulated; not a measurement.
{"material": "amorphous Zr₆₇B₁₉La₁₄", "nominal_atomic_percent": {"B": 19.0, "La": 14.0, "Zr": 67.0}, "how_its_cells_were_made": "The learned potential PET-MAD-S 1.6 cooled 6 melts of about 100 atoms (starting temperature 4000 to 4500 K) at 110 to 120 K/ps, with its pressure corrected to DFT's, to 45% of their starting temperature, and then to 300 K in a few ps. VASP, in r²SCAN at one k-point, without spin, then relaxed each glass's atoms and volume at 0 K. So fast a quench leaves more disorder than a real glass has, and the composition may really crystallise or unmix.", "cell": "Number 5 of 6. One cell's values scatter about the glass's.", "atoms_in_the_cell": {"B": 18, "La": 14, "Zr": 65}, "structure": {"method": "A learned potential's quench, relaxed in r²SCAN by VASP.", "cubic_cell_side_angstrom": 12.84, "positions_angstrom": {"B": [[6.63, 5.45, 0.21], [11.32, 6.73, 0.26], [12.25, 0.26, 12.03], [6.54, 6.24, 8.11], [3.44, 5.59, 7.91], [11.85, 9.66, 10.44], [11.98, 5.36, 12.32], [1.07, 11.29, 2.28], [11.95, 8.35, 0.58], [2.24, 8.76, 11.28], [4.86, 6.43, 8.35], [1.02, 6.9, 5.81], [10.85, 0.33, 0.2], [2.44, 7.47, 12.42], [3.89, 4.33, 10.88], [3.43, 3.37, 12.26], [12.02, 9.66, 12.17], [4.78, 12.67, 1.94]], "La": [[6.1, 5.78, 3.05], [5.97, 2.86, 4.74], [5.64, 8.95, 4.7], [10.16, 10.25, 5.89], [9.93, 3.97, 4.55], [9.9, 7.53, 2.49], [3.62, 1.84, 6.5], [6.23, 1.06, 8.28], [8.28, 7.41, 6.12], [6.99, 11.03, 6.72], [8.14, 3.62, 1.69], [0.87, 0.37, 6.26], [8.38, 3.97, 7.32], [12.2, 1.59, 9.46]], "Zr": [[4.05, 5.56, 0.27], [4.38, 2.1, 1.27], [5.14, 5.79, 6.05], [1.34, 9.37, 0.73], [0.07, 2.45, 4.07], [5.25, 4.11, 8.76], [6.25, 6.24, 10.76], [2.14, 4.71, 6.04], [8.44, 11.21, 0.4], [6.1, 3.42, 11.9], [3.33, 11.0, 6.85], [7.3, 12.04, 10.16], [9.09, 9.9, 9.07], [8.69, 6.78, 9.23], [2.2, 3.57, 8.92], [1.72, 1.39, 11.95], [12.34, 11.72, 3.98], [5.65, 12.51, 12.45], [12.07, 11.26, 8.33], [11.45, 6.39, 6.39], [10.69, 1.0, 5.88], [10.17, 0.87, 2.49], [0.84, 6.48, 1.22], [2.54, 7.18, 4.03], [7.16, 9.27, 11.12], [8.73, 11.01, 3.37], [4.11, 11.02, 9.97], [0.17, 0.58, 1.41], [8.04, 0.75, 5.05], [5.81, 8.57, 8.55], [9.96, 8.46, 11.85], [3.19, 7.86, 6.97], [10.53, 11.66, 11.1], [5.09, 12.42, 4.29], [11.39, 5.07, 9.89], [8.78, 3.22, 10.12], [2.49, 0.71, 3.24], [4.46, 9.01, 12.11], [12.76, 8.71, 3.32], [3.15, 4.19, 3.38], [9.24, 5.46, 12.21], [2.64, 10.38, 3.85], [0.06, 5.45, 3.9], [1.34, 4.57, 11.54], [11.38, 4.36, 1.68], [5.86, 10.44, 1.81], [1.6, 9.39, 9.04], [0.1, 7.57, 11.26], [0.88, 6.26, 8.29], [6.97, 7.71, 0.77], [1.54, 3.43, 1.4], [0.83, 11.2, 11.27], [0.55, 9.22, 6.19], [12.22, 3.58, 7.01], [11.36, 10.86, 1.27], [8.6, 1.22, 12.3], [4.19, 1.76, 10.61], [11.38, 8.26, 8.58], [3.27, 6.73, 10.14], [3.95, 8.18, 1.92], [11.41, 2.7, 12.25], [3.04, 11.72, 0.75], [7.11, 0.55, 2.17], [9.39, 0.29, 8.46], [2.14, 12.8, 9.0]]}}, "density": {"method": "The volume that VASP's r²SCAN gave after the learned potential's quench.", "known_error": "Against 31 measured amorphous metals it was 3% high on average, and its root-mean-square error in a change was 9%.", "g_per_cm3": 6.33}, "resistivity": {"method": "Calculated by the Kubo–Greenwood formula, in r²SCAN without spin, by our plane-wave PAW DFT code, at 500 eV on a shifted 3×3×3 mesh. The formula's delta function is broadened to a half-width of 0.1 eV at 1/e of its height. The conductivity is averaged over the axes. The structure is VASP's relaxed one, with no thermal motion, so the temperature enters only by the Fermi function. Spin–orbit coupling, localisation beyond the cell, and a real sample's impurities, voids and surfaces are left out.", "known_error": "It narrowly missed our bar on 93 measured amorphous metals with under 40% of Mn, Fe and Co. It was about 10% low on average, and the root-mean-square error of the logarithm was 26% (32% among films), against 53% for one constant. By a split made afterwards, the 71 that are based on transition metals give 21% against 28%, with 83% of clearly different pairs in the right order, where our bar is 85%. All ten that measure over 300 µΩ cm came out at 0.4 to 0.7 of that. Only one of the 93 held nitrogen, and none was a boride or phosphide of an early transition metal.", "at_300_k_microohm_cm": 162.0, "at_other_broadenings_microohm_cm": {"0.05 eV": 167.0, "0.2 eV": 154.0, "0.4 eV": 149.0}, "notes_on_the_results": {"cautions": ["Among the checked alloys that were calculated at 100 to 200 µΩ cm, one constant did as well as this method (22%), so a small difference from another such alloy may not be real."]}}, "density_of_states": {"method": "Our sums over the same levels, in r²SCAN without spin, by our plane-wave PAW DFT code, each broadened by exp(−x²/s²) with s = 0.15 eV, and counting both spins.", "known_error": "It wasn't checked against measurements. A measured Sommerfeld coefficient is larger than the bare one, by the electrons' coupling to vibrations and spins.", "at_the_fermi_level_per_ev_and_atom": 0.96}, "run_times": ["r²SCAN ground state and Kubo–Greenwood sums in our DFT code (97 atoms): 370 s on 16 vCPUs (AMD EPYC)."]}